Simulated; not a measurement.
{"formula": "Y4Rh3Zn", "space_group": "Pmmm", "property": "electric field gradients and quadrupole couplings", "method": {"name": "r²SCAN", "program": "dft", "known_error": "In our tests on 74 crystals, 83 quadrupole couplings of various elements lay typically 10% from the measured ones, and within 25% four times in five, though small ones can be far off."}, "notes": ["The gradients are for atoms at rest. Vzz is the tensor's principal value of largest size. A coupling is the size of eQVzz/h, for the isotope's tabulated quadrupole moment Q (Stone, IAEA, INDC(NDS)-0833, 2021). A site's number counts its element's sites in the structure's order."], "caution": "Some of these results are doubtful; see the notes after them.", "values": {"sites": {"Y1": {"Vzz_1e21_V_per_m2": -0.26, "asymmetry": 1.0}, "Y2": {"Vzz_1e21_V_per_m2": -4.53, "asymmetry": 0.86}, "Y3": {"Vzz_1e21_V_per_m2": -1.91, "asymmetry": 0.83}, "Rh1": {"Vzz_1e21_V_per_m2": -1.91, "asymmetry": 0.07}, "Rh2": {"Vzz_1e21_V_per_m2": 0.48, "asymmetry": 0.1}, "Zn": {"Vzz_1e21_V_per_m2": -2.57, "asymmetry": 0.09, "Vzz_axis": "along a", "isotope": "67Zn", "quadrupole_coupling_size_MHz": 7.57, "highest_NQR_line_MHz": 2.27}}}, "structure": {"cell": {"a": 3.454, "b": 4.879, "c": 9.734}, "sites": [["Y", "1a", 0, 0, 0], ["Y", "1c", 0, 0, 0.5], ["Y", "2r", 0, 0.5, 0.2427], ["Rh", "1f", 0.5, 0.5, 0], ["Rh", "2s", 0.5, 0, 0.2486], ["Zn", "1h", 0.5, 0.5, 0.5]], "relaxed_in": "r²SCAN", "starting_structure": "a guess, made by putting other elements into another crystal's structure, and relaxing or resizing it with learned potentials"}, "ground_state": {"method": "r²SCAN", "program": "dft", "energy_above_hull_meV_per_atom": 18, "magnetic_order": "none"}, "notes_on_the_results": {"notes": ["At Y1, Y2, Y3, Rh1 and Rh2, a coarser mesh of k-points may change the gradient by up to a quarter, or by 0.04 × 10²¹ V/m² where it is small.", "Where the asymmetry is near 1, Vzz's sign and axis say little."]}, "run_times": {"this_property": ["r²SCAN single point with electric field gradients, 2 runs (8 atoms): 11 s (1,120 k-points) and 23 s (2,304 k-points) on 16 vCPUs (AMD EPYC)."]}}